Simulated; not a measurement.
{"formula": "ScFeSi", "space_group": "I4/mmm", "property": "plasma frequency and Fermi velocity", "method": {"name": "r²SCAN", "program": "The DFT code and BoltzTraP2 26.3.1", "known_error": "In our tests on 28 metals, its plasma frequencies missed the measured ones by 13% in the median and were mostly too high, most of all in the magnets Fe and FeSn, at 1.7 and 2.6 times the measured."}, "notes": ["BoltzTraP2 interpolated the bands from 212 irreducible k-points. The sums over the Fermi surface are at 300 K, without spin–orbit coupling. The plasma frequency is Drude's, unscreened. All electrons are taken to have one mean free path λ, which isn't calculated. Correlations that make electrons heavier are left out.", "These are the figures of the magnetic order that is given, and can change much with that order.", "The remaining notes are on the crystal's structure and ground state.", "r²SCAN puts the magnetic metals Cr, Fe and Co too low in energy beside many of their compounds, so one that has been made can seem unstable, most of all where that element is among its competing phases.", "r²SCAN can give a metal moments that are too large, or that the real one lacks, and can choose the wrong order."], "caution": "The crystal's structure or ground state is in some doubt; see the notes after the results.", "structure": {"cell": {"a": 3.742, "c": 13.561}, "sites": [["Sc", "4e", 0, 0, 0.1694], ["Fe", "4c", 0, 0.5, 0], ["Si", "4e", 0, 0, 0.3828]], "relaxed_in": "r²SCAN", "starting_structure": "a calculated one from the Alexandria database"}, "values": {"plasma_frequency_eV": 3.2, "rms_fermi_velocity_1e5_m_per_s": 3.2, "resistivity_times_mean_free_path_1e-16_ohm_m2": 16.2, "lowest_plasma_frequency_eV": 3.16, "highest_plasma_frequency_eV": 3.26, "resistivity_times_mean_free_path_along_best_axis_1e-16_ohm_m2": 16.2, "resistivity_times_mean_free_path_along_worst_axis_1e-16_ohm_m2": 16.2, "spin_polarisation_of_current_percent": -16}, "ground_state": {"method": "r²SCAN", "program": "dft", "energy_above_hull_meV_per_atom": 39, "magnetic_order": "ferromagnetic"}, "notes_on_the_results": {"notes": ["The plasma frequency is 3.16 eV in the ab plane and 3.26 along c, with a root mean square of 3.20.", "The mean plasma frequency is 2.07 eV for the majority spin and 2.43 eV for the minority spin, which add in squares. In these sums the two spins have 0.22 and 0.39 states per eV and atom, with root-mean-square velocities of 3.48 and 3.04 × 10⁵ m/s. With one relaxation time, the current's spin polarisation is 16%, in favour of the minority spin.", "The remaining notes are on the crystal's structure and ground state.", "The crystal lies 39 meV per atom above another structure of this formula, one from the Materials Project in space group Pnma."]}, "run_times": {"this_property": ["r²SCAN single point with band energies, 3 runs (6 atoms, 1,125 k-points, spin-polarised): from 14 s (bands at 212 k-points) to 20 s (bands at 87 k-points) on 16 vCPUs (Intel Xeon), summing to 50 s.", "BoltzTraP2, band interpolation and Boltzmann transport, 2 runs (6 atoms): 8 s (9 bands, 87 irreducible k-points) and 8 s (10 bands, 212 irreducible k-points) on 4 vCPUs (AMD EPYC).", "Together these used 14 vCPU-minutes."]}}